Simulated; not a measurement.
{"material": "amorphous In₄₇Zn₃₀Ga₂₃ oxide", "nominal_atomic_percent": {"Ga": 9.79, "In": 20.0, "O": 57.45, "Zn": 12.77}, "how_its_cells_were_made": "The learned potential PET-MAD-S 1.6 cooled 6 melts of about 101 atoms (starting temperature 3400 to 3700 K) at 74 to 81 K/ps, with its pressure corrected to DFT's, to 45% of their starting temperature, and then to 300 K in a few ps. VASP, in r²SCAN+rVV10 without spin, then relaxed each glass's atoms and volume at 0 K. Springs kept the hot anions from pairing. So fast a quench leaves more disorder than a real glass has, and the composition may really crystallise or unmix.", "cell": "Number 3 of 6. One cell's values scatter about the glass's.", "atoms_in_the_cell": {"Ga": 10, "In": 20, "O": 58, "Zn": 13}, "structure": {"method": "A learned potential's quench, last relaxed in r²SCAN+rVV10 by our DFT code.", "cubic_cell_side_angstrom": 10.959, "positions_angstrom": {"Ga": [[6.15, 8.22, 2.86], [4.35, 0.75, 7.32], [1.08, 0.96, 7.58], [2.92, 6.95, 5.88], [4.54, 6.22, 0.7], [10.35, 9.13, 6.73], [2.03, 8.1, 10.62], [10.69, 5.33, 2.6], [10.92, 8.41, 3.87], [7.39, 2.16, 2.9]], "In": [[10.89, 5.71, 5.62], [4.58, 9.98, 1.0], [2.88, 3.24, 6.23], [8.63, 10.14, 1.49], [4.97, 4.15, 8.87], [9.77, 0.25, 4.33], [4.98, 9.15, 5.95], [2.19, 10.55, 4.53], [7.84, 4.67, 0.4], [2.66, 7.46, 2.9], [2.26, 3.97, 0.54], [6.66, 3.16, 6.23], [0.68, 2.75, 3.97], [4.85, 1.07, 3.83], [10.43, 4.27, 9.16], [8.35, 6.41, 7.85], [8.04, 8.43, 4.97], [1.36, 10.81, 1.49], [9.93, 9.68, 9.63], [4.59, 4.49, 3.56]], "O": [[4.56, 7.87, 2.02], [1.7, 1.42, 5.89], [5.77, 10.51, 7.52], [9.36, 9.3, 3.3], [3.51, 10.86, 2.72], [6.61, 4.86, 7.6], [6.59, 3.31, 10.19], [7.12, 7.5, 6.59], [0.04, 10.46, 7.95], [10.37, 10.91, 0.43], [6.21, 4.76, 4.84], [1.38, 6.68, 6.75], [0.13, 2.45, 8.17], [7.35, 7.08, 3.53], [3.75, 3.06, 10.28], [6.19, 9.4, 4.33], [9.86, 2.19, 4.96], [2.61, 6.75, 0.86], [8.88, 5.75, 9.74], [0.87, 3.94, 2.18], [8.78, 10.18, 6.0], [8.72, 0.96, 2.57], [6.6, 9.51, 1.58], [4.94, 0.55, 10.53], [0.68, 6.7, 3.49], [8.64, 8.63, 0.03], [3.7, 2.8, 4.31], [0.75, 0.79, 3.29], [9.96, 7.64, 5.43], [4.53, 5.94, 9.84], [9.49, 5.76, 1.35], [4.47, 7.36, 6.89], [8.06, 0.09, 9.32], [2.8, 0.68, 8.3], [4.06, 0.1, 5.58], [2.57, 7.78, 8.94], [3.07, 8.59, 4.92], [6.44, 6.24, 0.85], [1.59, 1.76, 0.39], [8.03, 2.14, 7.43], [5.81, 1.63, 2.07], [5.46, 8.75, 10.09], [9.69, 4.87, 4.1], [3.42, 4.78, 7.47], [1.27, 4.15, 5.3], [0.36, 9.78, 5.23], [9.33, 3.04, 10.5], [0.25, 8.3, 10.66], [1.33, 9.13, 2.78], [9.53, 8.21, 8.12], [3.51, 6.08, 4.33], [9.72, 4.84, 7.21], [1.22, 4.94, 9.93], [4.09, 4.6, 1.59], [2.65, 9.81, 0.18], [6.71, 1.81, 4.63], [7.48, 3.87, 2.32], [4.86, 2.5, 7.21]], "Zn": [[9.79, 2.8, 6.73], [5.3, 2.37, 0.4], [6.21, 10.42, 9.5], [6.9, 7.9, 0.07], [9.9, 7.02, 0.01], [2.17, 5.93, 8.51], [4.47, 7.64, 8.88], [7.92, 2.09, 9.43], [5.82, 6.07, 6.26], [10.64, 1.84, 0.1], [3.06, 1.17, 10.13], [7.85, 5.25, 3.61], [7.78, 0.18, 7.3]]}}, "density": {"method": "The volume that VASP's r²SCAN+rVV10 gave after the learned potential's quench.", "known_error": "It was 4% from the measured density (root mean square) in 45 oxide glasses and dense films.", "g_per_cm3": 6.02}, "thermal_conductivity": {"method": "Calculated by the harmonic theory of Allen and Feldman, in r²SCAN+rVV10 without spin, by our plane-wave PAW DFT code. That relaxed the cell's atoms again at its volume, to 0.003 eV/Å, and found its force constants by perturbation theory, at 500 eV and Γ. They were interpolated to 4×4×4 wavevectors, with the long-ranged forces of the Born charges. A mode's diffusivity sums its couplings to the others by the heat flux, and we gave that sum's delta function a Gaussian's standard deviation of 0.98 meV, which is four spacings of the lower half of the modes. The modes have Bose–Einstein statistics, and the structure is frozen at every temperature. Anharmonicity, the long free paths of sound waves, any electrons' heat and a film's interfaces are left out.", "known_error": "It usually reads low, and it failed its check on films. For about 55 bulk oxide glasses at room temperature, it gave a median 0.8 of the measured value, and 0.65 to 1.1 for eight in ten. About a quarter of those were measured as diffusivities, which we multiplied by our own heat capacities. For 19 oxide and nitride films the median was 0.8 too, but that range was 0.5 to 1.6, and it predicted the changes between one laboratory's films no better than assuming none. In–Zn and In–Ga–Zn oxides read 0.45 to 0.75, and no oxide of Hf or Zr could be checked. Other temperatures are nearly unchecked, and the cold values can be much lower still, as Si₃N₄'s was at 100 K.", "at_300_k_w_per_m_k": 0.726, "along_x_y_and_z_at_300_k_w_per_m_k": [0.728, 0.727, 0.723], "by_temperature_w_per_m_k": {"100 K": 0.434, "150 K": 0.553, "200 K": 0.633, "250 K": 0.688, "300 K": 0.726, "400 K": 0.772, "500 K": 0.796, "600 K": 0.811}}, "dielectric_response": {"method": "Perturbation theory in r²SCAN+rVV10 by our DFT code, on a shifted 2×2×2 mesh, with the ions' part from the harmonic modes at Γ. One soft mode can dominate that part in a cell.", "known_error": "These weren't themselves checked against measurements. In 356 oxide cells both constants were a median 2% above those of a method in VASP, whose static constant erred by about 25% against measured oxides. That one was 1.6 to 1.8 times too high for five of nine films with much La or Zr, and only 0.4 to 0.6 of the four highest measured constants, those of Nb₂O₅, SrTa₂O₆, LaLuO₃ and a bismuth borate.", "electronic_dielectric_constant": 4.14, "static_dielectric_constant": 13.4, "mean_born_charges_e": {"Ga": 2.84, "In": 3.22, "O": -2.06, "Zn": 2.07}}, "run_times": ["r²SCAN+rVV10 relaxation, perturbation theory with a field and Allen–Feldman sums in our DFT code (101 atoms): 726 s on 16 vCPUs (AMD EPYC)."]}